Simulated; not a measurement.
{"formula": "ZrTi2PdN", "space_group": "P4/mmm", "property": "Bader charges", "method": {"name": "r²SCAN, with Bader's analysis of the density", "program": "our DFT code", "known_error": "In our tests on over 100 crystals, our DFT code's and VASP's mean charges of an element differed by 0.01 e in the median, and by about 0.3 e at most, in perchlorates, where our DFT code's match a calculation with all the electrons."}, "notes": ["A Bader charge is not an oxidation state: in a salt it's usually smaller, and in an alloy it also counts how the atoms share the space.", "Our own script averages the atoms' charges, and gives any maximum of the density on a bond between two like atoms of a non-metal or metalloid to those atoms.", "Electrons between the atoms, as in an electride, count as an atom's unless the density has a maximum there."], "values": {"mean_charges_e": {"Zr": 1.62, "Ti": 1.35, "Pd": -2.24, "N": -2.07}, "mean_basin_volumes_Å3": {"Zr": 13.6, "Ti": 11.0, "Pd": 27.4, "N": 11.6}}, "structure": {"cell": {"a": 4.106, "c": 4.427}, "sites": [["Zr", "1a", 0, 0, 0], ["Ti", "2e", 0, 0.5, 0.5], ["Pd", "1c", 0.5, 0.5, 0], ["N", "1b", 0, 0, 0.5]], "relaxed_in": "r²SCAN", "starting_structure": "a calculated one from the Alexandria database"}, "ground_state": {"method": "r²SCAN", "program": "our DFT code", "energy_above_hull_meV_per_atom": 75, "magnetic_order": "none"}, "run_times": {"this_property": ["Our DFT code, r²SCAN single point with Bader charges (5 atoms, 1,134 k-points): 9 s on 4 vCPUs (AMD EPYC)."]}}